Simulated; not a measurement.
{"formula": "C16H12N2O4S", "space_group": "P-1", "property": "band gap", "method": {"name": "HSE06, without phonons or spin–orbit coupling, but for the values that name the coupling", "program": "dft", "known_error": ""}, "notes": ["HSE06's band edges were sought on its k-mesh, at points where the ground state's bands lie at or near their edges, and where its own levels pointed to a narrower gap. So a place that symmetry doesn't fix is usually taken from those bands, and is only rough.", "Coordinates of k are in the reciprocal axes of the conventional cell."], "structure": {"cell": {"a": 4.787, "b": 11.511, "c": 13.267, "alpha": 106.44, "beta": 99.32, "gamma": 99.31}, "sites": [["C", "2i", 0.039, 0.1986, 0.1993], ["C", "2i", 0.0425, 0.2488, 0.8666], ["C", "2i", 0.108, 0.2156, 0.7608], ["C", "2i", 0.1372, 0.6628, 0.1046], ["C", "2i", 0.1526, 0.1622, 0.291], ["C", "2i", 0.156, 0.1929, 0.9425], ["C", "2i", 0.1852, 0.6489, 0.2881], ["C", "2i", 0.2319, 0.1271, 0.4671], ["C", "2i", 0.2451, 0.6092, 0.1862], ["C", "2i", 0.2913, 0.6024, 0.3691], ["C", "2i", 0.3222, 0.077, 0.2957], ["C", "2i", 0.3192, 0.0927, 0.92], ["C", "2i", 0.3652, 0.0564, 0.396], ["C", "2i", 0.4197, 0.5224, 0.166], ["C", "2i", 0.4706, 0.5234, 0.7539], ["C", "2i", 0.4634, 0.5165, 0.3475], ["H", "2i", 0.026, 0.7024, 0.9481], ["H", "2i", 0.2313, 0.1327, 0.5499], ["H", "2i", 0.2481, 0.0356, 0.8362], ["H", "2i", 0.2409, 0.6356, 0.4474], ["H", "2i", 0.2896, 0.0375, 0.9736], ["H", "2i", 0.3307, 0.5885, 0.7689], ["H", "2i", 0.4203, 0.1963, 0.1442], ["H", "2i", 0.4044, 0.0281, 0.2285], ["H", "2i", 0.4495, 0.5193, 0.5896], ["H", "2i", 0.4701, 0.4933, 0.0871], ["H", "2i", 0.4495, 0.8668, 0.0658], ["H", "2i", 0.4891, -0.0087, 0.4135], ["O", "2i", 0.0221, 0.7353, 0.3137], ["O", "2i", 0.1915, 0.7663, 0.8128], ["O", "2i", 0.206, 0.633, 0.0148], ["O", "2i", 0.2669, 0.1478, 0.7281], ["N", "2i", 0.105, 0.232, 0.0401], ["N", "2i", 0.2003, 0.1876, 0.1222], ["S", "2i", 0.0488, 0.2166, 0.4109]], "relaxed_in": "r²SCAN+rVV10", "starting_structure": "a measured one from the Crystallography Open Database"}, "values": {"band_gap_eV": 3.29, "gap_type": "indirect", "valence_top_at": "zone-boundary point k = (−0.5, 0.5, 0.5)", "conduction_bottom_at": "zone-boundary point k = (0, 0, 0.5)", "least_direct_gap_eV": 3.53, "least_direct_gap_at": "near k = (0, 0.12, 0.43)", "band_gap_with_spin_orbit_eV": 3.29}, "ground_state": {"method": "r²SCAN+rVV10", "program": "dft", "energy_above_hull_meV_per_atom": 248, "band_gap_eV": 2.57, "magnetic_order": "none"}, "notes_on_the_results": {"notes": ["Spin–orbit coupling doesn't change the gap in r²SCAN on this structure, and so is taken not to change HSE06's."]}, "run_times": {"this_property": ["HSE06 single point with band energies (70 atoms, 16 k-points, bands at 6 k-points): 57 s on 32 vCPUs (Intel Xeon).", "r²SCAN single point, 2 runs (70 atoms): 15 s (16 k-points) and 16 s (72 k-points) on 16 vCPUs.", "r²SCAN single point with band energies, 4 runs (70 atoms, 16 k-points): from 14 s (bands at 30 k-points) to 51 s (bands at 80 k-points) on 16 vCPUs, summing to 2.4 min.", "r²SCAN+SOC single point with band energies (70 atoms, 16 k-points, with a search for the band edges over many further k-points): 45 s on 16 vCPUs (Intel Xeon).", "Together these used 89 vCPU-minutes.", "Of these, the runs added for a study of the band edges with spin–orbit coupling (methods run: r²SCAN, r²SCAN+SOC) used 58 vCPU-minutes.", "A calculation may also rest on runs that weren't added for it."]}}